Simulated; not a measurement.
{"material": "amorphous SiO₂/largely crystalline HfO₂ with an oxide layer of 75% Gd and 25% Mg", "family": "dipole layers between amorphous silica and largely crystalline hafnia", "design": {"dopant": "Gd", "codopant": "Mg", "share": 25}, "added_cations_1e14_per_cm2": {"Gd": 5.44, "Mg": 1.81}, "method": "Learned potentials made this structure. NEP89 quenched the two films, and PET-MAD relaxed them, and then, with every mass set to 25 u, melted the middle of the stack at 5000 K, held it at 3200 K for 4.5 ps, cooled it to 1400 K in 9 ps and then to 100 K, and relaxed it. r²SCAN in VASP at 420 eV (PAW, Γ point, dipole correction) then relaxed it for up to 12 steps, towards 0.12 eV/Å. Atoms tagged 0 stayed where the potentials put them, and those tagged 2 moved as one body. A threshold shift is the vacuum step of a blank, which is the same stack with a layer of HfO₂, less this stack's. The learned potential is poor for open 4f shells, so it melted Y in place of Gd, and only the DFT relaxation tells the two apart. There Gd is trivalent, with its 4f electrons held in the core, so their levels are left out of the gap. Our DFT code has no PAW file of Eu, Gd or Yb with 4f in the core, so VASP calculated these cells. The undoped ones are our DFT code's.", "check_against_measurements": "This method missed its check: for six elements, differences between mean shifts were 0.32 V off, where 0.25 was allowed and predicting no change gives 0.44. That supports a large change's direction, and not its size. The other quantities are unchecked. Measured with Gd alone, in other stacks: about −0.35 V from a cap of unknown dose, though +0.11 V without the gate's silicon overlayer (Caraveo-Frescas et al., Applied Physics Letters, 2012).", "limits": "There is no silicon channel, gate metal or fixed charge, and the layer was put at the interface by hand. The potentials have no explicit long-range electrostatics. PET-MAD's energies favour large dipoles more than r²SCAN's do, so it probably exaggerates differences between layers. The slab's free faces can set its gap. The melt's height is fixed by an assumed volume for each oxide, which the added thickness mostly repeats.", "note": "This is one small glass. Its step scatters from glass to glass by 0.6 to 1.2 V, depending on the layer, so only the mean of many is a prediction. A state's shares are of its weight inside VASP's PAW spheres, and another division would give other shares.", "zero_of_the_shifts": "The blank only adds HfO₂ to HfO₂, which should shift nothing, yet its vacuum step lies 0.26 ± 0.05 V from that of the stack with no layer, for an unknown cause. So the zero of these shifts is unsure by about that much, and those from the blank were mostly more negative than the measured ones.", "threshold_shift_of_all_cells_V": {"mean": -0.456, "standard_error": 0.075, "cells": 126, "mean_from_the_stack_with_no_layer": -0.186}, "r2SCAN": {"vacuum_step_hafnia_less_silica_eV": -1.11, "slab_gap_eV": 4.177, "highest_filled_state_shares": {"O": 0.92, "Si": 0.0, "Hf": 0.02, "Mg": 0.0, "Gd": 0.06}, "lowest_empty_state_shares": {"O": 0.14, "Si": 0.0, "Hf": 0.86, "Mg": 0.0, "Gd": 0.0}, "threshold_shift_V": -0.229, "largest_force_left_eV_per_angstrom": 0.089, "dopants": {"Gd": {"effective_coordination_number": 5.0, "oxygen_bond_angstrom": 2.271, "share_of_its_oxygens_on_Si": 0.57, "share_of_its_oxygens_on_Hf": 0.39}, "Mg": {"effective_coordination_number": 4.4, "oxygen_bond_angstrom": 2.012, "share_of_its_oxygens_on_Si": 0.33, "share_of_its_oxygens_on_Hf": 0.67}}, "Si_O_Si_bridges": 41, "oxygens_on_one_Si": 14, "O_O_bonds": 0}, "structure_from_the_learned_potentials": {"cell_angstrom": [10.5, 10.5, 29.0], "elements": "O Si O O O O Si O O O Si O O O Si O O Si O Si O Si O O O Si O Si Si O Si Si O O O O Si O O O O O Si O O O O O Si Si Si Si O O O O O O O O Si O O Si Si Si O O Si O Si O Hf O O O Hf Hf Hf O O O Hf Hf O O O Hf Hf O O Hf O O O O Hf O O Hf Hf Hf O O O O O O Hf O Hf O O O O O Hf O Hf Hf O Hf O Hf O O O O O O Hf O Hf O O O O O Hf Hf O O O O Mg Gd O O O O O Gd Mg Gd Gd O O Gd O Gd O O O", "tags": "1010111101100101101110101000101111011100001000010010101001000001011011002222222111221221121211111221122211222111212121212121212122112212121112111111111111111111111", "positions_angstrom": [[1.784, 2.584, 19.528], [9.276, 6.598, 8.806], [8.807, 3.151, 9.923], [2.996, 5.014, 5.089], [5.049, 2.966, 12.788], [8.689, 9.743, 13.077], [0.853, 3.612, 14.996], [0.227, 0.91, 12.721], [1.563, 6.036, 6.82], [8.834, 7.425, 11.654], [1.344, 10.297, 12.442], [9.256, 2.443, 7.373], [2.486, 1.594, 8.813], [7.492, 4.434, 13.316], [8.118, 1.306, 7.262], [8.612, 0.96, 11.175], [3.616, 7.041, 11.277], [5.619, 5.34, 8.36], [1.946, 10.445, 10.937], [3.08, 0.497, 9.9], [4.102, 1.796, 15.635], [3.418, 9.474, 7.343], [1.375, 6.472, 17.018], [8.483, 7.932, 8.288], [6.455, 2.306, 10.86], [4.455, 5.193, 5.792], [5.246, 6.572, 5.43], [1.819, 4.564, 6.156], [5.363, 1.646, 11.882], [4.248, 5.209, 7.45], [1.683, 4.352, 12.26], [10.168, 4.01, 9.983], [9.988, 4.476, 14.781], [0.515, 8.82, 12.373], [0.328, 7.123, 8.752], [5.208, 5.5, 12.583], [9.092, 0.77, 12.712], [0.431, 3.738, 11.363], [0.644, 3.569, 8.661], [4.739, 2.2, 7.506], [10.146, 8.079, 6.378], [4.772, 8.794, 6.767], [9.439, 8.369, 12.766], [6.522, 4.073, 7.841], [7.016, 1.912, 6.228], [3.622, 9.763, 8.946], [6.17, 6.789, 7.888], [4.18, 1.164, 10.87], [5.922, 2.996, 6.75], [5.887, 7.631, 6.514], [7.8, 1.894, 10.132], [8.675, 8.676, 6.862], [1.63, 3.36, 13.55], [8.685, 10.321, 6.911], [9.517, 5.559, 10.2], [0.257, 4.085, 6.053], [2.465, 3.141, 6.678], [9.413, 7.417, 14.107], [2.119, 8.528, 7.196], [7.323, 1.287, 8.677], [10.026, 3.853, 7.507], [3.101, 0.407, 6.61], [5.366, 3.873, 5.49], [4.273, 5.597, 11.243], [0.922, 7.451, 7.259], [5.862, 4.246, 13.381], [5.831, 0.534, 12.921], [9.201, 5.213, 7.907], [2.603, 6.038, 16.073], [5.209, 5.28, 9.921], [3.167, 1.871, 7.358], [7.318, 8.254, 6.024], [9.707, 2.472, 22.381], [8.352, 9.475, 23.842], [3.101, 5.971, 23.852], [8.352, 5.971, 23.843], [9.72, 5.97, 22.375], [7.05, 4.219, 23.481], [9.719, 9.473, 22.373], [9.437, 6.05, 20.271], [6.862, 9.502, 20.046], [4.25, 0.872, 18.296], [1.805, 7.721, 23.482], [7.057, 7.722, 23.473], [4.42, 7.708, 18.343], [8.293, 0.735, 21.892], [5.902, 2.474, 23.91], [9.164, 0.953, 15.943], [7.988, 7.865, 19.736], [3.043, 4.214, 21.901], [4.109, 5.763, 16.648], [1.797, 0.723, 23.489], [2.135, 4.427, 15.741], [3.929, 9.484, 20.145], [6.981, 6.109, 19.548], [6.875, 8.128, 17.888], [5.413, 9.564, 18.33], [0.649, 2.472, 23.911], [5.572, 4.219, 22.097], [5.646, 2.468, 18.549], [3.111, 4.138, 19.763], [4.467, 5.972, 22.379], [0.324, 4.219, 22.099], [5.912, 5.977, 23.901], [1.811, 5.659, 19.65], [9.431, 2.511, 20.247], [3.056, 7.724, 21.897], [5.571, 0.726, 22.097], [4.455, 2.473, 22.388], [1.271, 8.111, 19.205], [2.927, 0.875, 19.734], [4.249, 5.855, 20.277], [5.913, 9.47, 23.903], [6.716, 0.735, 18.27], [5.582, 7.723, 22.085], [10.3, 9.655, 16.347], [7.05, 0.724, 23.48], [9.47, 9.583, 20.121], [4.467, 9.473, 22.381], [0.113, 9.565, 18.325], [3.093, 2.474, 23.87], [3.089, 7.513, 19.797], [8.294, 4.213, 21.893], [8.146, 4.327, 19.692], [0.66, 5.975, 23.906], [1.794, 0.122, 18.208], [3.101, 9.475, 23.853], [4.323, 2.44, 20.29], [0.323, 0.726, 22.098], [3.042, 0.735, 21.902], [5.881, 6.233, 17.704], [4.057, 3.675, 18.07], [1.799, 4.219, 23.488], [8.344, 2.474, 23.861], [3.062, 4.457, 11.42], [0.334, 7.722, 22.088], [6.717, 4.202, 17.969], [8.307, 7.724, 21.888], [8.104, 0.802, 19.773], [0.222, 6.194, 18.605], [9.494, 0.913, 18.145], [0.659, 9.469, 23.904], [6.98, 2.607, 20.017], [0.479, 2.262, 15.873], [0.06, 2.583, 18.613], [2.4, 7.629, 12.908], [2.408, 9.989, 13.617], [7.227, 6.243, 16.226], [7.749, 10.05, 15.713], [5.664, 4.11, 14.987], [4.859, 9.755, 16.343], [8.485, 8.099, 16.054], [4.032, 3.709, 16.033], [2.924, 0.166, 16.01], [7.845, 4.215, 15.658], [8.619, 1.622, 13.983], [1.113, 5.82, 12.644], [9.304, 5.559, 12.688], [9.404, 7.744, 18.139], [6.06, 0.827, 15.05], [7.616, 2.174, 16.288], [9.672, 4.404, 18.25], [2.737, 7.026, 14.847]]}, "structure_after_r2SCAN": {"cell_angstrom": [10.5, 10.5, 29.0], "elements": "O Si O O O O Si O O O Si O O O Si O O Si O Si O Si O O O Si O Si Si O Si Si O O O O Si O O O O O Si O O O O O Si Si Si Si O O O O O O O O Si O O Si Si Si O O Si O Si O Hf O O O Hf Hf Hf O O O Hf Hf O O O Hf Hf O O Hf O O O O Hf O O Hf Hf Hf O O O O O O Hf O Hf O O O O O Hf O Hf Hf O Hf O Hf O O O O O O Hf O Hf O O O O O Hf Hf O O O O Mg Gd O O O O O Gd Mg Gd Gd O O Gd O Gd O O O", "tags": "1010111101100101101110101000101111011100001000010010101001000001011011002222222111221221121211111221122211222111212121212121212122112212121112111111111111111111111", "positions_angstrom": [[1.676, 3.106, 19.216], [9.276, 6.598, 8.806], [8.846, 3.115, 9.958], [2.996, 5.014, 5.089], [5.169, 3.063, 12.832], [8.713, 9.876, 13.172], [0.851, 3.944, 14.917], [0.13, 1.116, 12.479], [1.563, 6.036, 6.82], [8.923, 7.645, 11.491], [1.288, 10.524, 12.402], [9.256, 2.443, 7.373], [2.486, 1.594, 8.813], [7.452, 4.724, 13.229], [8.118, 1.306, 7.262], [8.445, 0.864, 11.108], [3.606, 7.063, 10.916], [5.619, 5.34, 8.36], [1.995, 10.446, 10.93], [3.112, 0.522, 9.888], [3.902, 2.31, 15.455], [3.418, 9.474, 7.343], [1.225, 7.029, 16.706], [8.483, 7.932, 8.288], [6.435, 2.454, 10.794], [4.455, 5.193, 5.792], [5.246, 6.572, 5.43], [1.819, 4.564, 6.156], [5.377, 1.768, 11.83], [4.248, 5.209, 7.45], [1.721, 4.505, 12.174], [10.167, 4.021, 9.979], [9.983, 4.75, 14.617], [0.508, 9.027, 12.387], [0.328, 7.123, 8.752], [5.068, 5.641, 12.528], [9.01, 0.884, 12.621], [0.454, 3.838, 11.35], [0.644, 3.569, 8.661], [4.739, 2.2, 7.506], [10.146, 8.079, 6.378], [4.772, 8.794, 6.767], [9.448, 8.521, 12.695], [6.522, 4.073, 7.841], [7.016, 1.912, 6.228], [3.622, 9.763, 8.946], [6.17, 6.789, 7.888], [4.181, 1.262, 10.84], [5.922, 2.996, 6.75], [5.887, 7.631, 6.514], [7.761, 1.922, 10.107], [8.675, 8.676, 6.862], [1.676, 3.597, 13.523], [8.685, 10.321, 6.911], [9.475, 5.569, 10.179], [0.257, 4.085, 6.053], [2.465, 3.141, 6.678], [9.343, 7.533, 13.996], [2.119, 8.528, 7.196], [7.323, 1.287, 8.677], [10.026, 3.853, 7.507], [3.101, 0.407, 6.61], [5.366, 3.873, 5.49], [4.253, 5.634, 11.113], [0.922, 7.451, 7.259], [5.849, 4.472, 13.34], [5.848, 0.632, 12.836], [9.201, 5.213, 7.907], [2.482, 6.501, 15.847], [5.29, 5.225, 9.918], [3.167, 1.871, 7.358], [7.318, 8.254, 6.024], [9.579, 3.003, 22.088], [8.224, 10.007, 23.548], [2.973, 6.503, 23.558], [8.223, 6.503, 23.549], [9.592, 6.502, 22.081], [6.922, 4.751, 23.187], [9.591, 10.004, 22.079], [9.338, 6.549, 19.979], [6.755, 10.045, 19.787], [4.123, 1.406, 18.082], [1.677, 8.253, 23.188], [6.928, 8.254, 23.179], [4.26, 8.258, 18.078], [8.165, 1.267, 21.598], [5.774, 3.005, 23.616], [9.059, 1.396, 15.757], [7.855, 8.388, 19.472], [2.915, 4.746, 21.607], [3.97, 6.266, 16.474], [1.669, 1.255, 23.195], [2.034, 4.869, 15.642], [3.803, 10.002, 19.887], [6.867, 6.63, 19.337], [6.711, 8.632, 17.694], [5.276, 10.093, 18.098], [0.521, 3.003, 23.617], [5.444, 4.751, 21.803], [5.522, 2.982, 18.368], [2.972, 4.658, 19.498], [4.339, 6.504, 22.085], [0.196, 4.751, 21.805], [5.784, 6.508, 23.608], [1.696, 6.161, 19.298], [9.324, 3.062, 19.943], [2.928, 8.256, 21.603], [5.443, 1.257, 21.803], [4.327, 3.005, 22.094], [1.112, 8.575, 18.94], [2.791, 1.4, 19.482], [4.113, 6.393, 19.986], [5.785, 10.002, 23.609], [6.579, 1.279, 18.022], [5.454, 8.255, 21.791], [10.218, 10.137, 16.104], [6.922, 1.256, 23.186], [9.345, 10.078, 19.868], [4.339, 10.005, 22.087], [-0.025, 10.039, 18.083], [2.965, 3.006, 23.576], [2.945, 8.033, 19.522], [8.166, 4.744, 21.599], [8.03, 4.835, 19.43], [0.532, 6.507, 23.612], [1.655, 0.575, 18.042], [2.973, 10.006, 23.559], [4.188, 2.976, 20.041], [0.195, 1.258, 21.804], [2.914, 1.267, 21.608], [5.712, 6.757, 17.535], [3.986, 4.207, 17.864], [1.67, 4.75, 23.194], [8.216, 3.005, 23.567], [3.081, 4.466, 11.3], [0.206, 8.254, 21.794], [6.621, 4.705, 17.794], [8.179, 8.256, 21.594], [7.978, 1.317, 19.505], [0.088, 6.717, 18.31], [9.378, 1.37, 17.924], [0.531, 10.001, 23.61], [6.875, 3.107, 19.804], [0.488, 2.633, 15.839], [-0.049, 3.085, 18.288], [2.497, 7.884, 12.552], [2.328, 10.398, 13.604], [6.997, 6.76, 16.038], [7.601, 10.575, 15.638], [5.636, 4.43, 14.939], [4.728, 10.288, 16.155], [8.301, 8.585, 15.772], [3.935, 4.197, 15.878], [2.708, 0.661, 15.816], [7.862, 4.76, 15.65], [8.572, 1.884, 13.776], [1.206, 6.014, 12.442], [9.326, 5.708, 12.565], [9.252, 8.25, 17.865], [5.906, 1.387, 14.914], [7.618, 2.686, 16.091], [9.507, 4.938, 17.899], [2.694, 7.327, 14.52]]}, "run_times": ["melt and quench of 2 cells with the learned potential PET-MAD, 64 runs (163 atoms): 2,871 to 4,697 s each on 4 vCPUs (AMD EPYC).", "r²SCAN relaxation in VASP, 126 runs (163 atoms): 988 to 4,144 s each on 16 vCPUs (AMD EPYC, Intel Xeon).", "HSE06 single point in VASP, 4 runs (163 atoms): 1,244 to 1,640 s each on 16 vCPUs (AMD EPYC, Intel Xeon)."]}